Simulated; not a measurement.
{"formula": "Ag2In2GeSe6", "space_group": "Cc", "property": "the gap in a hybrid made for molecules, with unscreened exchange at long range", "method": {"name": "a long-range corrected hybrid, starting from the crystal as relaxed in r²SCAN+rVV10", "program": "dft", "settings": {"hybrid": "LC-wPBE"}, "run_in": "LC-ωPBE", "as_run": ["The DFT code calculated the crystal as relaxed in r²SCAN+rVV10, with no atom moved, in LC-ωPBE, which has no exact exchange at short range and 100% at long range, on PBE."], "in_general": "CAM-B3LYP (Yanai et al., 2004) and LC-ωPBE (Vydrov and Scuseria, 2006) lack a crystal's screening. Spin–orbit coupling and zero-point motion are left out. Allowing for those, in our tests CAM-B3LYP's gaps were 1 to 3 eV too wide in semiconductors and main-group oxides, and LC-ωPBE's 4 to 5, reaching 5 and 7 with partly filled d shells. CAM-B3LYP was within about 1 eV in alkali halides and alkaline-earth fluorides. The DFT code gives the levels and the moments. Our own scripts find the band edges, taking levels between the k-mesh's points from a like hybrid of shorter range."}, "notes": ["The DFT code calculated the crystal as relaxed in r²SCAN+rVV10, with no atom moved, in LC-ωPBE, which has no exact exchange at short range and 100% at long range, on PBE."], "values": {"band_gap_by_LC-ωPBE_in_eV": 5.94}, "structure": {"cell": {"a": 12.758, "b": 7.512, "c": 12.707, "beta": 109.69}, "sites": [["Ag", "4a", 0, 0.0906, 0], ["Ag", "4a", 0.2044, 0.2883, 0.6659], ["In", "4a", 0.0231, 0.4051, 0.3102], ["In", "4a", 0.3406, 0.0632, 0.0084], ["Ge", "4a", 0.2747, 0.2364, 0.2502], ["Se", "4a", 0.0135, 0.2612, 0.4942], ["Se", "4a", 0.1953, 0.0082, 0.8072], ["Se", "4a", 0.1967, 0.2666, 0.0567], ["Se", "4a", 0.2305, 0.4863, 0.3374], ["Se", "4a", 0.3941, 0.2347, 0.6217], ["Se", "4a", 0.4674, 0.2455, 0.2949]], "relaxed_in": "r²SCAN+rVV10", "starting_structure": "a measured one from the Crystallography Open Database"}, "notes_on_the_results": {"notes": ["Band gap (LC-ωPBE): 5.94 eV, direct, at Γ. r²SCAN+rVV10's own gap is 0.77 eV, and direct."]}, "run_times": {"this_calculation": ["LC-ωPBE single point (22 atoms, 30 k-points): 4.5 min on 32 vCPUs (AMD EPYC).", "The DFT code, double-range-separated hybrid single point with band energies (22 atoms, 30 k-points, bands at 4 k-points): 5.3 min on 32 vCPUs (AMD EPYC).", "Together these used 5.3 vCPU-hours."]}}